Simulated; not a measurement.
{"formula": "Sc2Ni2Sn", "space_group": "P4/mbm", "property": "vacancy", "of": {"defect": "Ni vacancy", "charge": 0}, "method": {"name": "r²SCAN supercell, relaxed in a fixed cell", "program": "dft", "known_error": "In 25 pure metals the vacancy's energy was 0.3 eV from the measured one on average and up to 1.1 eV off; no alloy or metallic compound was checked, and of magnetic compounds only two oxides, whose O vacancies were 0.3 and 0.9 eV too high."}, "notes": ["It is in a supercell of 60 atoms that repeats every 10.0 Å.", "In the compound the chemical potential of Ni is at most its element's, and wherever it is lower, the vacancy costs less by as much.", "The values leave out spin–orbit coupling."], "caution": "The crystal's structure or ground state is in some doubt; see the notes after the results.", "values": {"formation_energy_with_its_atom_put_in_its_element_eV": 0.69, "the_same_with_no_atom_moved_eV": 0.76, "element_as": "ferromagnetic fcc Ni (space group Fm-3m)", "change_of_net_moment_muB": 0.0}, "structure": {"cell": {"a": 7.08, "c": 3.356}, "sites": [["Sc", "4g", 0.1693, 0.6693, 0], ["Ni", "4h", 0.3762, 0.8762, 0.5], ["Sn", "2b", 0, 0, 0.5]], "relaxed_in": "r²SCAN", "starting_structure": "a measured one from the Crystallography Open Database"}, "ground_state": {"method": "r²SCAN", "program": "dft", "energy_above_hull_meV_per_atom": 12, "magnetic_order": "none"}, "notes_on_the_results": {"notes": ["Relaxing moves the nearest atoms: 1 Ni by 0.05 Å inwards; 6 Sc by 0.01 Å inwards on average; 2 Sn by 0.05 Å outwards.", "A learned potential (PET-OMat) gave DFT its first guess, and found no other low minimum by pushing the atoms around this vacancy.", "The remaining notes are on the crystal's structure and ground state.", "Learned potentials relaxed some other structures of this formula and put them higher, and DFT didn't calculate them, so one may still be lower."]}, "run_times": {"this_property": ["The learned potential PET-OMat, relaxations of a supercell with a vacancy (59 atoms, 1 defect position): 26 s on 16 vCPUs (AMD EPYC).", "r²SCAN relaxation in a fixed cell, 2 runs (3×3×3 k-mesh, 4 steps): 57 s (59 atoms) and 60 s (60 atoms) on 16 vCPUs (AMD EPYC).", "r²SCAN single point, 4 runs (59 atoms): from 38 s (3×3×3 k-mesh) to 2.1 min (3×3×3 k-mesh, spin-polarised) on 16 vCPUs (AMD EPYC), summing to 6.5 min.", "r²SCAN single point, 2 runs (10 atoms): 11 s (162 k-points) and 26 s (768 k-points) on 4 vCPUs (AMD EPYC).", "Together these used 2.4 vCPU-hours.", "Its runs, timed or not, include those on the perfect crystal, but not any shared ones behind its element's energy."]}}